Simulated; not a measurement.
{"formula": "KCuHfS3", "space_group": "Cmcm", "property": "electronic permittivity and Born charges", "method": {"name": "HSE06 perturbation theory, with the ions held, on the structure from r²SCAN", "program": "dft", "known_error": "In our tests of HSE06 on 19 crystals without moments, the electronic permittivity was typically 2% from the measured one, and at worst 35% too low."}, "notes": ["The indices and the reflectance, at normal incidence, hold well below the gap and above the vibrations, and the polarisability is by Clausius and Mossotti's relation. A single permittivity is a mean over directions, and the single index and the reflectance follow from the mean electronic permittivity. The principal indices are listed lowest first, and the birefringence is their spread.", "Tensors have x along a and y in the plane of a and b, and a Born tensor is that of the atom at its site's listed position, with a row for each direction of the field. An element's sites are numbered in the structure's order.", "The structure's stability wasn't tested in HSE06.", "The values leave out spin–orbit coupling.", "The remaining notes are on the crystal's structure and ground state.", "r²SCAN puts Cu's and Ag's filled d levels too high, so such a compound's gap is typically 0.6 to 1.1 eV too narrow, and can close."], "caution": "Some of these results are doubtful; see the notes after them.", "structure": {"cell": {"a": 3.724, "b": 14.103, "c": 9.748}, "sites": [["K", "4c", 0, 0.2556, 0.25], ["Cu", "4c", 0, 0.5358, 0.25], ["Hf", "4a", 0, 0, 0], ["S", "4c", 0, 0.9378, 0.25], ["S", "8f", 0, 0.3794, 0.5517]], "relaxed_in": "r²SCAN", "starting_structure": "a calculated one from the Materials Project"}, "values": {"electronic_permittivity": 5.89, "refractive_index": 2.43, "principal_refractive_indices": [2.003, 2.597, 2.631], "birefringence": 0.628, "reflectance_below_the_gap": 0.173, "electronic_polarisability_Å3_per_formula_unit": 18.9, "electronic_permittivity_tensor": [[6.74, 0, 0], [0, 4.01, 0], [0, 0, 6.92]], "born_charges_e": [{"site": "K", "mean": 1.37, "tensor": [[1.06, 0, 0], [0, 1.86, 0], [0, 0, 1.2]]}, {"site": "Cu", "mean": 0.03, "tensor": [[0.1, 0, 0], [0, 0.17, 0], [0, 0, -0.19]]}, {"site": "Hf", "mean": 5.37, "tensor": [[7.02, 0, 0], [0, 2.08, 0.25], [0, -0.24, 7.01]]}, {"site": "S1", "mean": -2.24, "tensor": [[-1.33, 0, 0], [0, -0.95, 0], [0, 0, -4.44]]}, {"site": "S2", "mean": -2.26, "tensor": [[-3.43, 0, 0], [0, -1.58, 0.17], [0, 0.26, -1.79]]}]}, "ground_state": {"method": "r²SCAN", "program": "dft", "energy_above_hull_meV_per_atom": 0, "magnetic_order": "none"}, "notes_on_the_results": {"notes": ["Those differ slightly, which adds to the error of any difference between the runs, and can by itself fail a check.", "The field's first k-mesh was too coarse, so HSE06's response is from a finer one.", "Where the gap without exact exchange is narrow or closed, as it is here, HSE06's electronic permittivity can be far off."]}, "run_times": {"this_property": ["HSE06 single point (12 atoms, 48 k-points): 22 s on 16 vCPUs (AMD EPYC).", "HSE06 DFPT permittivity and Born charges with their ground state (12 atoms, 48 k-points): 18 min on 32 vCPUs (Intel Xeon).", "r²SCAN DFPT permittivity and Born charges with their ground state (12 atoms, 48 k-points): 62 s on 16 vCPUs (AMD EPYC).", "r²SCAN DFPT permittivity and Born charges with their ground state (12 atoms, 120 k-points, 810-point k-mesh for the density and further k-points of its own for the field's response): 1.8 min on 16 vCPUs (AMD EPYC).", "HSE06 DFPT permittivity and Born charges with their ground state (12 atoms, 144 k-points, further k-points of its own for the field's response): 5.3 min on 32 vCPUs (Intel Xeon).", "Together these used 13 vCPU-hours."]}}